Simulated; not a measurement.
{"formula": "YNi4Pd8", "space_group": "I4/mmm", "property": "magnetic ground state among collinear orders", "method": {"name": "r²SCAN", "program": "dft", "known_error": "On metals of V to Ni other than oxides and halides in our tests, it told rightly whether a magnet has a net moment or is an antiferromagnet in 82 of 96, made strong magnets' net moments 14% too large on average, and gave moments to 13 of 22 that have no magnetic order. Its competing phases and elements may have used any of our builds. Put on one zero, their energies agreed within 0.13 meV per atom in nine of ten, but about one magnetic run in fifty ended in another state."}, "notes": ["The moments are spins alone, and a site's is that within a sphere whose radius is about 0.4 of its atom's shortest bond.", "A label such as Pd1 counts that element's sites, in the structure's order.", "Moments that are too large can reverse the polarisation's sign, as they do in iron.", "In our tests r²SCAN made most magnetic metals' net moments too large, a few by over half. A weak moment can be several times too large, and even a large one may not be real."], "caution": "Some of these results are doubtful; see the notes after them.", "structure": {"cell": {"a": 8.753, "c": 4.975}, "sites": [["Y", "2a", 0, 0, 0], ["Ni", "8f", 0.25, 0.25, 0.25], ["Pd", "8i", 0.3452, 0, 0], ["Pd", "8j", 0.2815, 0.5, 0]], "relaxed_in": "r²SCAN", "starting_structure": "a calculated one from the Alexandria database"}, "values": {"magnetic_order": "ferromagnetic", "kind_of_order_is_decided_in_this_method": true, "net_moment_μB_per_formula_unit": 4.87, "magnetisation_T": 0.3, "site_moments_μB": {"Y": -0.05, "Ni": 0.98, "Pd1": 0.17, "Pd2": 0.2}, "spin_polarisation_at_fermi_level_percent": -68, "list_of_orders": [{"order": "parallel spins", "energy_meV_per_magnetic_atom": 0}, {"order": "spins opposed in none of the Ni–Ni pairs at 2.49 Å, 1/4 at 4.38 Å and half at 6.19 Å", "energy_meV_per_magnetic_atom": 30}, {"order": "spins opposed in none of the Ni–Ni pairs at 2.49 Å, half at 4.38 Å and all at 6.19 Å", "energy_meV_per_magnetic_atom": 40}, {"order": "spins opposed in none of the Ni–Ni pairs at 2.49 Å, half at 4.38 Å and half at 6.19 Å", "energy_meV_per_magnetic_atom": 42}, {"order": "spins opposed in all of the Ni–Ni pairs at 2.49 Å, half at 4.38 Å and all at 6.19 Å (0.6 to 0.9 μB on Ni)", "energy_meV_per_magnetic_atom": 89}]}, "ground_state": {"method": "r²SCAN", "program": "dft", "energy_above_hull_meV_per_atom": 29}, "notes_on_the_results": {"notes": ["By their coarse meshes of k-points, the list's energies can be several meV off.", "The polarisation is averaged over about 0.1 eV, and is negative since it favours the minority spin.", "This is the lowest state found from 12 collinear starts. The list's distances and energies, per Ni, are from rougher runs with fewer k-points, on the structure relaxed from parallel spins. With the two compared states relaxed and with the full k-points, the best other state of short period (spins opposed in none of the pairs at 2.49 Å, half at 4.38 Å and all at 6.19 Å) lies 38 meV per Ni higher. An order that turns over less often, as with two layers up and two down, or unevenly, as with one spin in four, lies closer to parallel spins, at +30 meV per Ni in the rougher runs, but isn't counted as the best other state. The list leaves out further states, from +48 up."]}}